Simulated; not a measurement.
{"material": "amorphous Si₆₃Al₁₇Ca₁₀Ge₁₀ oxide", "nominal_atomic_percent": {"Al": 6.04, "Ca": 3.55, "Ge": 3.55, "O": 64.48, "Si": 22.38}, "how_its_cells_were_made": "The learned potential PET-MAD-S 1.6 cooled 6 melts of about 100 atoms (starting temperature 4000 to 4200 K) at 88 to 93 K/ps, with its pressure corrected to DFT's, to 45% of their starting temperature, and then to 300 K in a few ps. VASP, in r²SCAN+rVV10 without spin, then relaxed each glass's atoms and volume at 0 K. Springs kept the hot anions from pairing. So fast a quench leaves more disorder than a real glass has, and the composition may really crystallise or unmix.", "cell": "Number 4 of 6. One cell's values scatter about the glass's.", "atoms_in_the_cell": {"Al": 6, "Ca": 4, "Ge": 3, "O": 65, "Si": 23}, "structure": {"method": "A learned potential's quench, last relaxed in r²SCAN+rVV10 by our DFT code.", "cubic_cell_side_angstrom": 11.193, "positions_angstrom": {"Al": [[11.14, 1.93, 8.94], [8.16, 2.82, 0.78], [9.54, 9.74, 4.64], [2.33, 0.63, 7.79], [10.89, 10.99, 7.18], [10.98, 10.78, 10.51]], "Ca": [[2.34, 10.58, 4.83], [6.81, 6.55, 10.5], [4.32, 2.04, 2.83], [7.88, 8.97, 7.36]], "Ge": [[0.52, 6.04, 8.41], [4.57, 2.29, 6.57], [0.32, 9.78, 2.31]], "O": [[9.78, 9.99, 6.37], [1.3, 7.41, 7.67], [3.59, 0.9, 6.59], [10.42, 6.44, 3.86], [3.06, 8.71, 9.09], [1.15, 3.49, 0.45], [8.31, 4.18, 7.87], [1.34, 10.9, 6.69], [6.24, 0.71, 4.09], [1.68, 4.79, 8.21], [8.68, 8.21, 4.73], [8.86, 5.31, 10.23], [0.07, 6.48, 10.04], [10.27, 5.93, 7.48], [9.98, 3.82, 5.85], [0.13, 0.14, 8.83], [6.34, 9.13, 3.01], [4.98, 7.37, 4.31], [4.75, 9.87, 4.92], [5.79, 4.56, 3.58], [1.5, 6.2, 2.58], [7.28, 8.62, 9.63], [6.27, 1.93, 6.52], [6.4, 6.0, 8.51], [3.85, 6.54, 7.92], [5.3, 5.34, 6.11], [3.24, 4.34, 1.76], [0.05, 9.9, 4.02], [7.14, 4.19, 1.39], [10.37, 10.66, 1.23], [7.99, 6.02, 3.22], [8.99, 7.59, 0.01], [1.26, 9.87, 10.79], [11.03, 1.42, 10.77], [4.5, 10.88, 2.55], [8.75, 10.58, 3.31], [10.35, 1.55, 7.16], [3.4, 1.93, 0.88], [1.28, 3.75, 3.52], [11.09, 1.79, 4.68], [7.95, 9.84, 0.81], [8.5, 1.65, 5.26], [3.33, 5.32, 4.2], [9.8, 3.25, 1.1], [5.95, 6.6, 1.88], [8.1, 1.18, 1.43], [3.03, 0.07, 9.23], [1.7, 2.25, 8.45], [8.43, 5.87, 5.75], [0.43, 1.64, 2.16], [5.77, 7.86, 6.71], [3.78, 9.94, 0.13], [3.99, 8.34, 2.11], [3.99, 3.41, 7.79], [7.16, 10.6, 6.1], [11.16, 8.15, 1.86], [10.4, 3.47, 9.18], [3.2, 3.87, 10.2], [9.59, 9.88, 9.92], [2.41, 1.38, 3.88], [2.06, 10.1, 2.32], [3.26, 8.45, 6.3], [10.41, 5.82, 1.25], [4.35, 3.12, 5.03], [7.94, 2.88, 10.23]], "Si": [[2.31, 4.89, 3.0], [8.89, 6.67, 4.4], [9.95, 6.29, 10.97], [2.85, 7.8, 7.79], [5.36, 7.82, 2.79], [5.38, 6.34, 7.39], [6.78, 5.26, 2.51], [9.94, 2.22, 5.73], [2.71, 9.97, 10.09], [2.77, 3.32, 0.49], [4.72, 8.38, 5.58], [8.43, 9.06, 10.65], [3.53, 9.84, 1.68], [4.7, 4.69, 4.78], [9.23, 4.91, 6.77], [1.04, 2.14, 3.58], [11.15, 2.47, 0.84], [5.64, 10.45, 3.66], [8.85, 3.87, 9.38], [2.66, 3.6, 8.7], [11.15, 6.64, 2.42], [7.09, 0.88, 5.57], [8.72, 10.93, 1.75]]}}, "density": {"method": "The volume that VASP's r²SCAN+rVV10 gave after the learned potential's quench.", "known_error": "It was 4% from the measured density (root mean square) in 45 oxide glasses and dense films.", "g_per_cm3": 2.64}, "thermal_conductivity": {"method": "Calculated by the harmonic theory of Allen and Feldman, in r²SCAN+rVV10 without spin, by our plane-wave PAW DFT code. That relaxed the cell's atoms again at its volume, to 0.003 eV/Å, and found its force constants by perturbation theory, at 500 eV and Γ. They were interpolated to 4×4×4 wavevectors, with the long-ranged forces of the Born charges. A mode's diffusivity sums its couplings to the others by the heat flux, and we gave that sum's delta function a Gaussian's standard deviation of 1.4 meV, which is four spacings of the lower half of the modes. The modes have Bose–Einstein statistics, and the structure is frozen at every temperature. Anharmonicity, the long free paths of sound waves, any electrons' heat and a film's interfaces are left out.", "known_error": "It usually reads low, and it failed its check on films. For about 55 bulk oxide glasses at room temperature, it gave a median 0.8 of the measured value, and 0.65 to 1.1 for eight in ten. About a quarter of those were measured as diffusivities, which we multiplied by our own heat capacities. For 19 oxide and nitride films the median was 0.8 too, but that range was 0.5 to 1.6, and it predicted the changes between one laboratory's films no better than assuming none. In–Zn and In–Ga–Zn oxides read 0.45 to 0.75, and no oxide of Hf or Zr could be checked. Other temperatures are nearly unchecked, and the cold values can be much lower still, as Si₃N₄'s was at 100 K.", "at_300_k_w_per_m_k": 0.834, "along_x_y_and_z_at_300_k_w_per_m_k": [0.678, 0.865, 0.958], "by_temperature_w_per_m_k": {"100 K": 0.428, "150 K": 0.588, "200 K": 0.697, "250 K": 0.775, "300 K": 0.834, "400 K": 0.914, "500 K": 0.964, "600 K": 0.996}}, "dielectric_response": {"method": "Perturbation theory in r²SCAN+rVV10 by our DFT code, on a shifted 2×2×2 mesh, with the ions' part from the harmonic modes at Γ. One soft mode can dominate that part in a cell.", "known_error": "These weren't themselves checked against measurements. In 356 oxide cells both constants were a median 2% above those of a method in VASP, whose static constant erred by about 25% against measured oxides. That one was 1.6 to 1.8 times too high for five of nine films with much La or Zr, and only 0.4 to 0.6 of the four highest measured constants, those of Nb₂O₅, SrTa₂O₆, LaLuO₃ and a bismuth borate.", "electronic_dielectric_constant": 2.39, "static_dielectric_constant": 5.48, "mean_born_charges_e": {"Al": 2.67, "Ca": 2.35, "Ge": 3.29, "O": -1.67, "Si": 3.18}}, "run_times": ["r²SCAN+rVV10 relaxation, perturbation theory with a field and Allen–Feldman sums in our DFT code (101 atoms): 429 s on 16 vCPUs (AMD EPYC)."]}